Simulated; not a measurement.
{"film": "amorphous In–Ga–Zn oxide (In:Ga:Zn = 2:1:2)", "defect": "one added H", "method": "Plane-wave PAW DFT in VASP 6.6.1, with the potentials In_d, Ga_d_GW, Zn, O and H, at 450 eV, in a periodic amorphous cell of about 72 metal atoms, made self-consistent at the one k-point (¼, ¼, ¼). Each run begins with a rough one in PBEsol, which in a charged cell gives a BRMIX warning, as it starts from neutral atoms. Every run is a single point at a structure that r²SCAN relaxed in our DFT code, in a cell that a learned potential had quenched. A defect's structure is a minimum from a search about one site. It needn't be the lowest there, nor its charge the stable one. The cell has one defect for about 100 O, and a uniform background cancels any charge. Its O are matched to the perfect film's by the least movement, which also names any vacant site, and a distance from the defect is from the nearest of that site and its H. r²SCAN and LAK are meta-GGAs, and HSE06 is a screened hybrid. A shift is a core electron's binding energy, as XPS sees it, less its element's mean in the perfect cell. An initial-state shift has no hole, and is that of the depth of r²SCAN's 1s level, for the metals too. A shift with the hole comes from the cost in total energy of taking an electron from one atom's O 1s, In 3d, Ga 2p or Zn 2p shell and out of the cell, while the valence electrons relax, without spin, and the atoms and the other core electrons are held. That cost less the 1s level's depth is set against its mean over eight O, or two atoms of that metal, drawn at random from the perfect cell, and the difference is added to the initial-state shift. A defect's cell is aligned with the perfect one on the levels of the half of the atoms that lie furthest from the defect. The atoms described are any hydroxyl's O, the nearest metal to any H on metal and, where electrons are trapped, the nearby metal or pair of metals whose spheres gain most s electrons in r²SCAN. Beside an H, those must also match the metals that hold the electrons in our DFT code. If that leaves no O or no metal, the most changed one is added, which is that within 4 Å whose 1s level the defect moves most, up or down. In, Ga and Zn count as bonded to O within 2.65, 2.35 and 2.5 Å, and to H within 2.45, 2.2 and 2.25, and H to O within 1.3.", "film's_making": "The film is modelled by 7 cubic, periodic and stoichiometric cells of 161 atoms, with no surface and no hydrogen of their own. A learned potential cooled each from a melt, at 10 K/ps from 1,900 to 700 K, at no pressure. 1 more of this film's cells was dropped for beginning to crystallise. r²SCAN relaxed the cells to zero pressure, though a cube keeps a shear stress of about 1 GPa, and aged them: it put a vacancy (neutral, and +2) or a proton at each O, or a hydride beside each metal atom, relaxed, undid that and relaxed again, and kept any form that was over 0.04 eV lower with no O–O or metal–metal bond. A wider search can still find lower ones. A sputtered or ALD film isn't made so, and its structure may differ.", "known_errors": "An initial-state shift can have the wrong sign beside a defect: in our first 450 or so defects, r²SCAN's hole added 0.4 to 1.0 eV at a hydroxyl, and took 0.3 to 1.0 eV from a metal with trapped electrons, 0.2 ± 0.1 from a hydride's metal and 0.1 ± 0.2 from an O beside a vacancy. Beside a charged defect that was alone, with no free carriers, the shifts would be roughly 0.2 eV higher for each positive charge and lower for each negative one, which can be 100% of them, and that isn't added. The few drawn atoms leave the zero of the shifts with a hole unsure by about 0.04 eV, or 8% of a shift of 0.5 eV. In five defects' cells, a cutoff of 600 eV or four k-points moved r²SCAN's shifts by at most 0.01 eV, or 2% of their mean size. Between gases, such shifts were within about 5% of those of PySCF with all electrons, though each metal had only two or three gases. No larger cell was tried, and no second code has repeated a film.", "lab_check": "Against hydroxyls' measured O 1s shifts in eight crystalline hydroxides and oxyhydroxides, r²SCAN's were 14% (0.16 eV) off on average, mostly too small, which passes our bar of 25%. LAK's and HSE06's were 12% off. In amorphous InGaZnO₄, ZnGa₂O₄ and ZnAl₂O₄, seven separations of O 1s from a metal's line, less the same in that metal's own oxide, were 92% (0.23 eV) off in r²SCAN, which misses that bar, though the sources themselves scatter by 0.1 to 0.3 eV. The shifts of metal–metal bonds in GaSe and InSe had the right sign and were 33% too small, but are too few for a test. No shift at a vacancy or a hydride was checked.", "series": "XPS shifts: added H atoms in amorphous In–Ga–Zn oxide (In:Ga:Zn = 2:1:2)", "cell": {"name": "cell 5, site 126", "atoms_with_no_defect": "In28 Ga14 Zn28 O91", "side_Å": 12.76, "film's_density_g/cm³": 6.03}, "charge": "−1", "hydrogen_is": "a hydroxyl", "atoms_within_4_Å_of_the_defect_or_described_below,_by_their_numbers_in_this_cell,_xyz_in_Å": "H 161: 0.00 0.00 0.00; O 73: 0.91 -0.32 -0.17; Zn 51: 1.53 -0.33 1.74; Zn 68: 0.49 -1.70 -1.62; In 20: -2.42 0.36 -0.12; Zn 60: 1.92 1.32 -0.88; O 97: 0.40 1.31 2.09; O 85: -0.93 -2.67 1.04; O 80: 0.74 2.47 -1.89; Ga 38: -2.31 -2.33 -0.19; O 79: -1.38 -2.30 -1.92; O 133: -2.23 2.24 -0.97; O 151: -1.93 -0.37 2.65; O 152: 1.37 -0.74 -3.00; Ga 31: -1.04 2.27 -2.37; O 140: -1.31 0.62 -3.17; Ga 35: -1.00 -1.95 2.72; Ga 32: -0.88 0.97 3.35; O 103: 0.79 -1.55 3.16; O 146: 2.64 2.56 0.50; O 142: 3.36 0.04 1.98; O 128: 3.67 0.51 -1.35; O 122: 1.26 -3.52 -1.26; O 121: 2.54 -2.80 1.25", "about_this_form": ["In r²SCAN this form's highest filled level lies over the conduction edge or within 0.3 eV of it, so in a larger cell the band may take its electrons.", "Its H is bonded as at charge +1, and metals nearby trap the two further electrons. Except in Ga-rich films with no In, such forms nearly always lie over their site's form at +1 in HSE06, even with the Fermi level at the conduction edge."], "atoms": [{"line": "O 1s of atom 73", "is": "a hydroxyl's O", "neighbours_(and_how_many_O_each_metal_has)": "Zn at 2.00 Å (4 O), Zn at 2.05 Å (4 O), Zn at 2.06 Å (4 O); H at 0.980 Å", "from_the_defect_Å": 0.98, "in_the_perfect_film": "Zn at 1.95 Å (4 O), Zn at 2.00 Å (4 O), Zn at 2.05 Å (4 O), In at 2.22 Å (5 O)", "moved_from_there_Å": 0.28, "initial-state_shift_in_r²SCAN_eV": 1.06, "of_which_the_change_from_the_perfect_film_eV": 0.64, "shift_with_the_hole_eV": {"r²SCAN": 1.57, "LAK": 1.63, "HSE06": 1.54}}, {"line": "In 3d of atom 20", "is": "a metal with a share of the trapped electrons", "neighbours": "O at 2.06, 2.21 and 2.33 Å; nearest metal Ga at 2.70 Å", "from_the_defect_Å": 2.45, "in_the_perfect_film": "O at 2.05, 2.13, 2.22, 2.22 and 2.29 Å; nearest metal Ga at 3.05 Å", "moved_from_there_Å": 1.21, "s_electrons_gained_in_r²SCAN": 0.29, "initial-state_shift_in_r²SCAN_eV": 0.15, "of_which_the_change_from_the_perfect_film_eV": -0.2, "shift_with_the_hole_eV": {"r²SCAN": -0.53, "LAK": -0.53, "HSE06": -0.66}}], "other_atoms_within_4_Å": {"columns": "the atom (and its neighbours), its distance from the defect in Å, its initial-state shift in r²SCAN, and the change in that from the perfect film, in eV", "rows": ["Zn 51 (4 O) 2.34 -0.08 -0.26", "Zn 68 (4 O) 2.40 0.01 0.15", "Zn 60 (4 O) 2.49 -0.05 0.01", "O 97 (InGaZn, was In2Ga) 2.50 -0.20 -0.18", "O 85 (InGa2) 3.01 0.28 -0.14", "O 80 (GaZn2) 3.20 -0.02 0.08", "Ga 38 (4 O, was 5 O) 3.29 0.23 0.30", "O 79 (InGaZn, was In2GaZn) 3.30 0.15 0.31", "O 133 (InGaZn) 3.30 -0.21 0.00", "O 151 (Ga2Zn, was InGa2Zn) 3.30 0.20 -0.63", "O 152 (In2Zn) 3.38 -0.44 0.03", "Ga 31 (4 O) 3.45 -0.49 0.12", "O 140 (In2Ga) 3.48 -0.19 0.21", "Ga 35 (4 O) 3.50 0.13 -0.18", "Ga 32 (4 O) 3.60 -0.18 -0.23", "O 103 (In2GaZn) 3.61 0.66 -0.01", "O 146 (InGaZn) 3.71 -0.41 -0.15", "O 142 (InZn2) 3.90 -0.33 -0.07", "O 128 (In2Zn2) 3.94 0.15 -0.19", "O 122 (In2Zn2) 3.95 0.30 0.18", "O 121 (In2Zn, was In2Zn2) 3.98 -0.21 -0.55"]}, "initial-state_shifts_in_r²SCAN_of_the_cell's_90_O_other_than_a_hydroxyl's": {"mean_change_from_the_perfect_film_of_the_14_within_4_Å_eV": -0.08, "greatest_eV": {"here": 0.89, "at_the_same_sites_in_the_perfect_film": 1.16}, "number_over_+0.8_eV": {"here": 1, "at_the_same_sites_in_the_perfect_film": 4}}, "rough_addition_to_the_shifts_beside_the_defect_if_it_were_alone,_with_no_background_or_free_carriers,_as_a_point_charge_in_the_film's_calculated_static_permittivity_eV": -0.2, "mean_seconds_for_one_hole_on_16_vCPUs,_with_the_last_two_starting_from_r²SCAN's_orbitals": {"the start in PBEsol": 220, "r²SCAN": 332, "LAK": 510, "HSE06": 2301}, "run_times": ["r²SCAN ground state, with core levels and field gradients, in VASP, 2 runs (161 to 162 atoms): 564 to 889 s each on 16 vCPUs (AMD EPYC).", "single points with a core hole in r²SCAN, then LAK, then HSE06, in VASP, 2 runs (162 atoms): 3,332 to 3,398 s each on 16 vCPUs (Intel Xeon).", "LAK ground state, with core levels and field gradients, in VASP (162 atoms): 721 s on 16 vCPUs (AMD EPYC).", "HSE06 ground state, with core levels and field gradients, in VASP (162 atoms): 3,303 s on 16 vCPUs (AMD EPYC)."]}